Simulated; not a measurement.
{"formula": "Ag2CdGeS4", "space_group": "I-42m", "property": "Seebeck coefficient against doping and temperature", "of": {"carriers": "holes"}, "method": {"name": "Boltzmann equation at a constant relaxation time, on HSE06's bands with spin–orbit coupling, as our own script fitted them to its levels and r²SCAN's", "program": "The DFT code and BoltzTraP2 26.3.1", "known_error": "In our tests on 16 doped crystals with gaps under 1 eV in r²SCAN, it missed 66 measured coefficients by 20 μV/K in the median, and nine in ten by under 70."}, "notes": ["BoltzTraP2 interpolated the bands from 141 k-points that symmetry leaves distinct, and misses further points near the edges by about 1 meV.", "Each mass is that of one parabolic band with as many holes and the same conductivity or Seebeck coefficient.", "The values without an axis are for grains of all orientations side by side.", "While one sign of carrier conducts, the coefficient depends on how the relaxation time changes with energy, and not on its length. The second set of values has scattering in proportion to the density of states, which in doped crystals missed measurements by more, nearly always falling short, and sometimes had the wrong sign.", "Doping only moves the Fermi level in the static crystal's bands, which is crude at 10²¹ per cm³. Phonon drag and polarons are left out, and whether the crystal can be so doped or so heated isn't calculated.", "The remaining notes are on the crystal's structure and ground state.", "r²SCAN puts Cu's and Ag's filled d levels too high, so such a compound's gap is typically 0.6 to 1.1 eV too narrow, and can close."], "caution": "Some of these results are doubtful; see the notes after them.", "values": {"net_doping_per_cm3": [1e+18, 1e+19, 1e+20, 1e+21], "seebeck_coefficient_microvolt_per_K": {"300 K": [575, 379, 202, 84], "600 K": [703, 506, 313, 147], "900 K": [766, 568, 371, 187]}, "seebeck_coefficient_with_scattering_by_density_of_states_microvolt_per_K": {"300 K": [471, 279, 113, 26], "600 K": [596, 398, 209, 68], "900 K": [669, 474, 280, 114]}, "seebeck_coefficient_by_axis_microvolt_per_K": {"a": {"300 K": [590, 394, 217, 89], "600 K": [717, 519, 325, 152], "900 K": [772, 574, 377, 189]}, "c": {"300 K": [553, 357, 175, 69], "600 K": [675, 477, 286, 134], "900 K": [749, 551, 356, 180]}}, "conductivity_over_relaxation_time_1e18_per_ohm_m_s": {"300 K": [0.028, 0.28, 2.8, 22], "600 K": [0.023, 0.23, 2.3, 20], "900 K": [0.019, 0.19, 1.9, 17]}, "conductivity_over_relaxation_time_by_axis_1e18_per_ohm_m_s": {"a": {"300 K": [0.025, 0.25, 2.6, 24], "600 K": [0.024, 0.24, 2.4, 22], "900 K": [0.02, 0.2, 2.0, 19]}, "c": {"300 K": [0.034, 0.34, 3.1, 17], "600 K": [0.022, 0.22, 2.1, 16], "900 K": [0.017, 0.17, 1.6, 14]}}, "undoped_seebeck_coefficient_microvolt_per_K": {"900 K": -660}, "undoped_seebeck_coefficient_with_scattering_by_density_of_states_microvolt_per_K": {"900 K": -892}, "undoped_seebeck_coefficient_by_axis_microvolt_per_K": {"a": {"900 K": -649}, "c": {"900 K": -684}}, "undoped_conductivity_over_relaxation_time_1e18_per_ohm_m_s": {"900 K": 0.00029}, "undoped_conductivity_over_relaxation_time_by_axis_1e18_per_ohm_m_s": {"a": {"900 K": 0.00031}, "c": {"900 K": 0.00027}}, "undoped_carriers_of_each_sign_per_cm3": {"900 K": 2100000000000000.0}, "fermi_level_below_the_valence_band_top_eV": {"300 K": [-0.09, -0.03, 0.04, 0.15], "600 K": [-0.27, -0.15, -0.03, 0.13], "900 K": [-0.48, -0.3, -0.12, 0.08]}, "conductivity_mass_in_electron_masses": {"300 K": [0.99, 1.0, 1.0, 1.3], "600 K": [1.2, 1.2, 1.2, 1.4], "900 K": [1.5, 1.5, 1.5, 1.7]}, "seebeck_mass_in_electron_masses": {"300 K": [1.9, 1.9, 2.1, 2.9], "600 K": [2.5, 2.5, 2.6, 3.0], "900 K": [2.7, 2.7, 2.8, 2.8]}, "highest_power_factor_over_relaxation_time_1e10_W_per_m_K2_s": {"300 K": 16, "600 K": 42, "900 K": 59}, "doping_at_that_power_factor_per_cm3": {"300 K": 6e+20, "600 K": 1e+21, "900 K": 1e+21}, "seebeck_coefficient_at_that_power_factor_microvolt_per_K": {"300 K": 104, "600 K": 147, "900 K": 187}, "gap_of_these_bands_eV": 1.63}, "structure": {"cell": {"a": 5.607, "c": 11.712}, "sites": [["Ag", "4d", 0, 0.5, 0.25], ["Cd", "2a", 0, 0, 0], ["Ge", "2b", 0, 0, 0.5], ["S", "8i", 0.2248, 0.2248, 0.3848]], "relaxed_in": "r²SCAN", "starting_structure": "a calculated one from the Alexandria database"}, "ground_state": {"method": "r²SCAN", "program": "dft", "energy_above_hull_meV_per_atom": 15, "magnetic_order": "none"}, "notes_on_the_results": {"notes": ["The bands are r²SCAN's, corrected by a fit to HSE06's own levels at 38 k-points. Near the edges the fit misses a point that is left out of it by about 2 meV, on average.", "The bands have a gap of 1.63 eV, against a gap of 0.93 eV in r²SCAN with spin–orbit coupling.", "Within 0.3 eV of their top, the valence bands have maxima at Γ (one valley), at Γ (one valley, 0.02 eV lower) and at the zone-boundary point k = (0.5, 0.5, 0) (one valley, 0.10 eV lower). Here k is in the reciprocal axes of the conventional cell. Valleys with a barrier of under 15 meV between them count as one.", "The undoped values hang on the gap, and the coefficient above all on the assumption that electrons and holes have the same relaxation time. At 900 K they hold only for a perfect crystal, since a real one's defects can outnumber so few carriers. At 900 K the coefficient can be tens of μV/K off, since the sums count no state over 18 kT from the Fermi level. At 300 and 600 K the gap is too wide for the sums to give them.", "The highest power factor is sought among the dopings of 10¹⁷ to 10²¹ per cm³ that give the coefficient the carriers' own sign, and leave the Fermi level within 0.5 eV of the gap. At 600 and 900 K it is still rising at one of those limits.", "The remaining notes are on the crystal's structure and ground state.", "The crystal lies 15 meV per atom above another structure of this formula, one from the Materials Project in space group Pna2_1."]}, "run_times": {"this_property": ["r²SCAN+SOC single point with band energies, 4 runs (8 atoms, 5×5×5 k-mesh): from 10 s (bands at 7 k-points) to 25 s (bands at 101 k-points) on 16 vCPUs (AMD EPYC), summing to 59 s.", "r²SCAN+SOC single point with band energies, 2 runs (8 atoms, 5×5×5 k-mesh): 20 s (bands at 3 k-points) and 24 s (bands at 6 k-points) on 4 vCPUs (AMD EPYC).", "Gaussian-process model of a hybrid's correction to the bands, 3 runs: 1 to 2 s each on 4 vCPUs (AMD EPYC), summing to 5 s.", "HSE06+SOC single point with band energies, 2 runs (8 atoms, 3×3×3 k-mesh, light settings): 88 s (bands at 14 k-points) and 2.4 min (bands at 18 k-points) on 16 vCPUs (AMD EPYC).", "BoltzTraP2, band interpolation and Boltzmann transport (8 atoms, 10 bands, 141 irreducible k-points): 11 s on 4 vCPUs (AMD EPYC).", "BoltzTraP2, band interpolation and search for valleys (8 atoms, 10 bands, 141 irreducible k-points): 10 s on 4 vCPUs (AMD EPYC).", "Together these used 81 vCPU-minutes."]}}